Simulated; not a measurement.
{"formula": "Ti6Fe5Zn", "space_group": "Immm", "property": "magnetocrystalline anisotropy and orbital moments", "method": {"name": "r²SCAN with spin–orbit coupling, in the projected form, by second variation, summed by tetrahedra, without the spins' canting", "program": "dft", "known_error": "On 20 ferromagnetic metals in our tests, given their measured structures and orders, it had the measured easy direction for 16 and the anisotropy constant within a factor of two for 10, but another order can reverse its sign. r²SCAN has no unique form for spins that can tilt. On 60 random magnets with small cells, in the DFT code but with smearing, older PAW data and coarser k-meshes, the spin–orbit part in its multicollinear form, which we trust less, differed from the projected form's by a median of 21%, and had the other sign for 6."}, "notes": ["The anisotropy is for 0 K, and includes the dipolar energy. We haven't tested the orbital moments against measurements.", "An element's sites are numbered as they come in the structure.", "The remaining notes are on the crystal's structure and ground state.", "r²SCAN puts the magnetic metals Cr, Fe and Co too low in energy beside many of their compounds, so one that has been made can seem unstable, most of all where that element is among its competing phases.", "r²SCAN can give a metal moments that are too large, or that the real one lacks, and can choose the wrong order."], "values": {"anisotropy_constant_MJ_per_m3": 0.054, "anisotropy_energy_meV_per_magnetic_atom": 0.011, "easy_axis": "b", "hard_axis": "c", "direction_is_clear_of_the_k_point_error": true, "spin_magnetisation_T": 0.1, "orbital_moments_μB": {"spins along b": {"Ti1": -0.016, "Ti2": -0.018, "Fe1": 0.032, "Fe2": 0.038, "Fe3": 0.038}, "spins along a": {"Ti1": -0.019, "Ti2": -0.017, "Fe1": 0.035, "Fe2": 0.038, "Fe3": 0.037}}}, "structure": {"cell": {"a": 4.254, "b": 6.056, "c": 12.781}, "sites": [["Ti", "4g", 0, 0.2388, 0], ["Ti", "8l", 0, 0.2546, 0.33], ["Fe", "2b", 0, 0.5, 0.5], ["Fe", "4i", 0, 0, 0.1673], ["Fe", "4j", 0.5, 0, 0.3364], ["Zn", "2c", 0.5, 0.5, 0]], "relaxed_in": "r²SCAN", "starting_structure": "a calculated one from the Alexandria database"}, "ground_state": {"method": "r²SCAN", "program": "dft", "energy_above_hull_meV_per_atom": 30, "magnetic_order": "ferrimagnetic"}, "notes_on_the_results": {"notes": ["Spin–orbit coupling is added to the collinear state by second variation. In r²SCAN the spin moments within atomic spheres are Ti1 −0.76, Ti2 −0.80, Fe1 1.66, Fe2 1.75, Fe3 1.79, Zn −0.07 μB. The magnetic atoms are taken to be those of Fe1, Fe2 and Fe3.", "The easiest direction is b. Spins along a cost 0.0112 meV per magnetic atom more, and along c, the hardest, 0.0126. The barrier between the first two is K = 0.054 MJ/m³, to within about 0.019 from the k-points and how they are summed.", "In meV per magnetic atom, the energy along a less that along b is made of +0.0035 from spin–orbit coupling in second variation with smearing, +0.0079 from removing the smearing and −0.0003 from the dipolar fields between the atoms (without a sample's shape). Half the change in each element's spin–orbit energy is Ti −0.0014, Fe +0.0054, Zn −0.0012. That splits what two elements cause together equally between them, and would add up to the first part if second order were exact. The shares leave out what removing the smearing adds, so they are at best a rough guide to which element causes the anisotropy.", "Orbital moments are means over a site's atoms, projected on orthogonalised (Löwdin) atomic orbitals, in second variation, and positive where parallel to the atom's spin.", "The anisotropy field 2|K|/M would be 1.37 T and the hardness 2.62, but no field, magnetic hardness or energy product is given as a value where μ₀M is under 0.2 T.", "The dipolar part is summed over the spin density of the run without spin–orbit coupling. It leaves out each atom's field on itself, taking an atom to be all the points that lie nearest to it. With touching spheres as the atoms, it would be −0.0004 meV per magnetic atom, in place of −0.0003.", "In its projected form, r²SCAN sees the spin density only along the direction that is being tested, so a tilt of the spins away from that direction has no exchange field. Symmetry lets the spins cant when they lie along some of these directions. The projected form leaves out the energy of that canting, which can exceed the whole anisotropy, and reverse its sign.", "The finest k-mesh has 1,944 points. The directions' energies are summed on it by tetrahedra, which have no smearing but converge more slowly with the k-mesh. The density, the spin and orbital moments and the elements' shares have a Gaussian smearing of 0.1 eV. The PAW data and the cutoff, of 561 eV, are the defaults of the DFT code."]}, "run_times": {"this_property": ["r²SCAN single point (12 atoms, 243 k-points, spin-polarised): 41 s on 4 vCPUs (Intel Xeon).", "NumPy and SciPy, dipolar sum over the spin density: 7 s on 4 vCPUs (Intel Xeon).", "r²SCAN single point with force-theorem magnetic anisotropy, continued from the converged state (12 atoms, 243 k-points, 1,944-point k-mesh for the non-self-consistent bands, spin-polarised): 6.2 min on 4 vCPUs (Intel Xeon).", "Together these used 28 vCPU-minutes."]}}